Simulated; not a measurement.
{"formula": "TiSb3S8", "space_group": "R-3m", "property": "lattice thermal conductivity", "of": {"temperature_K": 600}, "method": {"name": "the phonons' Boltzmann equation with three-phonon, four-phonon and isotope scattering but none by electrons, and wave-like tunnelling between branches, on forces from r²SCAN+rVV10", "program": "The DFT code, phono3py 4.13 and FourPhonon 1.3, with our own scripts for the force constants", "known_error": "In our test on six metals, against the lattice's part in published calculations that have the electrons' scattering, three came within 15% and three were about 2 to 4 times too high, and four carbides and nitrides that we checked for their high values were 4 to 9 times too high."}, "notes": ["The crystal is taken as perfectly ordered, and any mixing of its elements on one kind of site, as in a solid solution, would usually lower the conductivity, and greatly if their masses differ widely.", "The conductivity is a mean over directions, for the perfect lattice as it is at 0 K, whether or not that survives to this temperature.", "The force constants were fitted to the forces in 90 randomly displaced supercells, without the long-range forces of Born charges, which need a gap.", "Across weak bonds the value is the least sure: in three layered crystals, other random supercells moved it by 11 to 24%, and the ratio of the best direction to the worst by up to 37%.", "The strongest bonds set the cubic forces' share, which says little of a loosely held atom.", "The carriers' medians are weighted by the heat that each mode carries, and that of the free path needn't be the product of the other two. These medians follow whichever modes still carry the heat, so more scattering can raise them.", "The carriers' speed along a direction is only its part that way, and the figures that name no direction are of the mean.", "Branches are counted from the lowest at each wavevector.", "The phonons' mesh has 729 wavevectors, and a listed mode's share of the heat is that of all its equivalent wavevectors together. The modes nearest Γ also stand for the longer waves that the mesh misses, so their shares, and those of the lowest frequencies, depend on the mesh.", "Tunnelling between branches is in the conductivity, and is left out of the shares of the heat and of the medians.", "An element's sites are numbered in the order in which the structure lists them.", "The heat capacity and the diffusivity too are the vibrations' alone.", "The supercells' electrons are smeared by 0.2 eV, which weakens any anomaly that comes from the Fermi surface.", "Wavevectors q are in the reciprocal axes of the conventional cell.", "The values leave out spin–orbit coupling."], "caution": "Some of these results are doubtful; see the notes after them.", "structure": {"cell": {"a": 7.314, "c": 17.761}, "sites": [["Ti", "3a", 0, 0, 0], ["Sb", "9e", 0.5, 0, 0], ["S", "6c", 0, 0, 0.2459], ["S", "18h", 0.1576, 0.8424, 0.0801]], "relaxed_in": "r²SCAN+rVV10", "starting_structure": "a calculated one from the Alexandria database"}, "values": {"conductivity_W_per_m_K": 2.6, "conductivity_by_axis_W_per_m_K": {"a": 3.5, "b": 3.5, "c": 0.99}, "isotopically_pure_conductivity_W_per_m_K": 2.6, "conductivity_in_100_nm_grains_W_per_m_K": 1.9, "conductivity_by_axis_within_one_100_nm_grain_W_per_m_K": {"a": 2.6, "b": 2.6, "c": 0.59}, "frequency_below_which_heat_is_carried_in_100_nm_grains_cm-1": {"50%": 44, "90%": 137}, "percent_of_heat_by_the_lowest_three_branches_in_100_nm_grains": 69, "lattice_thermal_diffusivity_mm2_per_s": 1.5, "isochoric_heat_capacity_MJ_per_m3_K": 1.77, "heat_carriers": {"median_free_path_nm": 32, "median_speed_km_per_s": 2.9, "median_lifetime_ps": 13, "percent_of_heat_capacity_that_carries_half_the_heat": 0.78}, "heat_carriers_along_the_best_direction": {"median_speed_km_per_s": 2.6, "median_lifetime_ps": 10, "percent_of_heat_capacity_that_carries_half_the_heat": 0.44}, "heat_carriers_along_the_worst_direction": {"median_speed_km_per_s": 1.6, "median_lifetime_ps": 37, "percent_of_heat_capacity_that_carries_half_the_heat": 0.07}, "frequency_below_which_heat_is_carried_cm-1": {"50%": 37, "90%": 107}, "percent_of_heat_by_frequency_cm-1": {"0 to 20": 13, "20 to 40": 45, "40 to 60": 19, "60 to 80": 5, "80 to 100": 6, "100 to 120": 3, "120 to 140": 2, "140 to 160": 2, "over 160": 4}, "percent_of_heat_by_branch": {"1": 22, "2": 28, "3": 28, "4": 2, "5": 2, "6": 3, "7 to 36": 15}, "modes_that_carry_the_most_heat": [{"branch": 3, "at": "q = (1/9, 0, 0)", "equivalent_wavevectors": 6, "frequency_cm-1": 32, "speed_km_per_s": 5.4, "lifetime_ps": 23, "percent_of_heat": 6.1}, {"branch": 3, "at": "q = (1/9, 0, 1/3)", "equivalent_wavevectors": 6, "frequency_cm-1": 35, "speed_km_per_s": 5.1, "lifetime_ps": 22, "percent_of_heat": 5.0}, {"branch": 3, "at": "q = (0, 1/9, 1/3)", "equivalent_wavevectors": 6, "frequency_cm-1": 33, "speed_km_per_s": 5.0, "lifetime_ps": 23, "percent_of_heat": 4.9}, {"branch": 2, "at": "q = (1/9, 0, 0)", "equivalent_wavevectors": 6, "frequency_cm-1": 19, "speed_km_per_s": 3.2, "lifetime_ps": 42, "percent_of_heat": 4.0}, {"branch": 2, "at": "q = (1/9, 0, 1/3)", "equivalent_wavevectors": 6, "frequency_cm-1": 20, "speed_km_per_s": 2.9, "lifetime_ps": 36, "percent_of_heat": 2.7}, {"branch": 2, "at": "q = (0, 1/9, 1/3)", "equivalent_wavevectors": 6, "frequency_cm-1": 22, "speed_km_per_s": 3.0, "lifetime_ps": 28, "percent_of_heat": 2.2}, {"branch": 1, "at": "q = (1/9, 0, 1/3)", "equivalent_wavevectors": 6, "frequency_cm-1": 18, "speed_km_per_s": 2.2, "lifetime_ps": 44, "percent_of_heat": 1.9}, {"branch": 3, "at": "q = (0, 0, 1/3)", "equivalent_wavevectors": 2, "frequency_cm-1": 18, "speed_km_per_s": 2.7, "lifetime_ps": 72, "percent_of_heat": 1.9}], "heat_capacity_weighted_anharmonic_linewidth_percent_of_frequency": 6.9, "cubic_forces_at_classical_thermal_displacements_percent_of_harmonic": 24, "four_phonon_percent_of_heat_carrying_phonons_scattering": 10, "tunnelling_percent_of_conductivity": 12}, "ground_state": {"method": "r²SCAN+rVV10", "program": "dft", "energy_above_hull_meV_per_atom": 61, "magnetic_order": "none"}, "notes_on_the_results": {"notes": ["Its phonons live so long that scattering by electrons, which is left out, may well dominate. So the conductivity may be several times too high, and fall too fast with temperature.", "In r²SCAN+rVV10 the crystal has no gap, or one of under 0.1 eV. Heat that electrons carry, which is most of a good metal's, is left out, and so is their scattering of phonons. In our test, InAs, InSb and black phosphorus, whose calculated gaps are under 0.1 eV, came within 13% of their measured conductivities. Cu, TiC and θ-TaN came within 15% of the lattice's part in published calculations that have that scattering, but W was 4 times as high. Al was about 2 to 3.5 times as high as published even without it. TiN, HfN, TaC and NbC, which were checked for their high values, were 4 to 9 times as high as published lattice parts.", "The conductivity would be 12% higher without four-phonon scattering, and 3% lower in the relaxation-time approximation.", "Our own correction for the longest sound waves, which phono3py's mesh samples poorly, gives 12% of the conductivity.", "The grains' walls are taken to scatter every phonon. The conductivity in grains includes 0.31 W/(m K) of tunnelling, which was calculated again with the walls' scattering added to the modes' widths. The values by axis within one grain include tunnelling.", "Tunnelling isn't calculated again for the mean values without four-phonon scattering and with one isotope of each element, but is held at 0.31 W/(m K).", "By the fitted force constants, the lowest optical mode at Γ is 63 cm⁻¹, moving the atoms mostly along c, with 83% of its kinetic energy on Sb and 16% on S (14% on S2); and the lowest mode of the waves that double the cell, at q = (0, 0, 3/2), is 26 cm⁻¹, moving the atoms mostly perpendicular to c, with 57% of its kinetic energy on Sb and 35% on S (27% on S2). Under 40 cm⁻¹ the fit can be off by tens of cm⁻¹, and can hide a weak instability. A mode can be low because its atoms are heavy, so these shares needn't show which atom is held most loosely.", "At 600 K its phonons are strongly damped. Heat then also shifts their frequencies, which is left out, and can change the value by a third or more.", "A separate calculation of its harmonic spectrum, by frozen waves, found no imaginary mode at its own wavevectors.", "The remaining notes are on the crystal's structure and ground state.", "The crystal's relaxation began in space group C2/m with 12 atoms in the primitive cell, and ended within 0.03 Å of the higher symmetry of space group R-3m."]}, "run_times": {"this_property": ["Drawing of randomly displaced supercells: 2 s on 4 vCPUs (AMD EPYC).", "r²SCAN+rVV10 single point, 94 runs: from 11 s (36 atoms, 24 k-points) to 52 s (60 atoms, 36 k-points) on 16 vCPUs (AMD EPYC), summing to 35 min.", "phono3py and FourPhonon, phonon Boltzmann transport with three-phonon scattering and randomly sampled four-phonon processes, after a fit of force constants to given forces (12 atoms, 729 three-phonon q-points): 3.3 min on 16 vCPUs (AMD EPYC).", "Together these used 10 vCPU-hours."]}}